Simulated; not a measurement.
{"formula": "Ca2MgMoN4", "space_group": "Pmn2_1", "property": "Seebeck coefficient against doping and temperature", "of": {"carriers": "holes"}, "method": {"name": "Boltzmann equation at a constant relaxation time, on HSE06's bands with spin–orbit coupling, as our own script fitted them to its levels and r²SCAN's", "program": "The DFT code and BoltzTraP2 26.3.1", "known_error": "In our only tests with gaps over 1 eV in r²SCAN, on three oxides and TiCoSb, whose gaps reach 2.2 eV, it fell short of all 14 measured coefficients, typically by a third."}, "notes": ["BoltzTraP2 interpolated the bands from 187 k-points that symmetry leaves distinct, and misses further points near the edges by about 1 meV.", "Each mass is that of one parabolic band with as many holes and the same conductivity or Seebeck coefficient.", "The values without an axis are for grains of all orientations side by side.", "While one sign of carrier conducts, the coefficient depends on how the relaxation time changes with energy, and not on its length. The second set of values has scattering in proportion to the density of states, which in doped crystals missed measurements by more, nearly always falling short, and sometimes had the wrong sign.", "Doping only moves the Fermi level in the static crystal's bands, which is crude at 10²¹ per cm³. Phonon drag and polarons are left out, and whether the crystal can be so doped or so heated isn't calculated.", "The remaining notes are on the crystal's structure and ground state.", "The gap in r²SCAN is typically 20 to 30% too narrow, by our tests."], "caution": "Some of these results are doubtful; see the notes after them.", "values": {"net_doping_per_cm3": [1e+18, 1e+19, 1e+20, 1e+21], "seebeck_coefficient_microvolt_per_K": {"300 K": [637, 439, 244, 88], "600 K": [730, 532, 336, 155], "900 K": [782, 584, 386, 196]}, "seebeck_coefficient_with_scattering_by_density_of_states_microvolt_per_K": {"300 K": [590, 393, 199, 34], "600 K": [669, 471, 274, 88], "900 K": [721, 522, 325, 133]}, "seebeck_coefficient_by_axis_microvolt_per_K": {"a": {"300 K": [664, 465, 268, 104], "600 K": [759, 560, 364, 181], "900 K": [821, 623, 425, 236]}, "b": {"300 K": [634, 436, 242, 87], "600 K": [730, 532, 336, 157], "900 K": [782, 584, 386, 195]}, "c": {"300 K": [637, 439, 244, 84], "600 K": [725, 526, 330, 147], "900 K": [773, 575, 377, 185]}}, "conductivity_over_relaxation_time_1e18_per_ohm_m_s": {"300 K": [0.011, 0.11, 1.1, 8.7], "600 K": [0.0084, 0.084, 0.83, 7.1], "900 K": [0.0063, 0.063, 0.62, 5.5]}, "conductivity_over_relaxation_time_by_axis_1e18_per_ohm_m_s": {"a": {"300 K": [0.0022, 0.022, 0.23, 2.2], "600 K": [0.0021, 0.021, 0.21, 1.9], "900 K": [0.0018, 0.018, 0.18, 1.7]}, "b": {"300 K": [0.018, 0.18, 1.7, 14], "600 K": [0.013, 0.13, 1.3, 11], "900 K": [0.01, 0.1, 0.98, 8.8]}, "c": {"300 K": [0.013, 0.13, 1.3, 10], "600 K": [0.0099, 0.099, 0.97, 8.1], "900 K": [0.0071, 0.071, 0.7, 6.1]}}, "fermi_level_below_the_valence_band_top_eV": {"300 K": [-0.13, -0.07, -0.01, 0.09], "600 K": [-0.32, -0.21, -0.08, 0.06], "900 K": [-0.55, -0.37, -0.19, 0.01]}, "conductivity_mass_in_electron_masses": {"300 K": [2.5, 2.5, 2.6, 3.2], "600 K": [3.3, 3.3, 3.4, 4.0], "900 K": [4.5, 4.5, 4.5, 5.1]}, "seebeck_mass_in_electron_masses": {"300 K": [3.0, 3.0, 3.0, 3.1], "600 K": [3.1, 3.1, 3.1, 3.2], "900 K": [3.1, 3.1, 3.1, 3.1]}, "highest_power_factor_over_relaxation_time_1e10_W_per_m_K2_s": {"300 K": 7.8, "600 K": 17, "900 K": 21}, "doping_at_that_power_factor_per_cm3": {"300 K": 3e+20, "600 K": 9e+20, "900 K": 1e+21}, "seebeck_coefficient_at_that_power_factor_microvolt_per_K": {"300 K": 155, "600 K": 163, "900 K": 196}, "gap_of_these_bands_eV": 3.58}, "structure": {"cell": {"a": 7.074, "b": 6.424, "c": 5.386}, "sites": [["Ca", "4b", 0.2469, 0.1761, 0], ["Mg", "2a", 0, 0.3477, 0.4823], ["Mo", "2a", 0, 0.6615, 0.973], ["N", "2a", 0, 0.3949, 0.1008], ["N", "2a", 0, 0.6385, 0.635], ["N", "4b", 0.2274, 0.8066, 0.0479]], "relaxed_in": "r²SCAN", "starting_structure": "a calculated one from the Alexandria database"}, "ground_state": {"method": "r²SCAN", "program": "dft", "energy_above_hull_meV_per_atom": 35, "magnetic_order": "none"}, "notes_on_the_results": {"notes": ["The bands are r²SCAN's, corrected by a fit to HSE06's own levels at 38 k-points. Near the edges the fit misses a point that is left out of it by about 7 meV, on average.", "The bands have a gap of 3.58 eV, against a gap of 2.85 eV in r²SCAN with spin–orbit coupling.", "Within 0.3 eV of their top, the valence bands have maxima at the zone-boundary point k = (0, 0.5, 0) (one valley), at the zone-boundary point k = (0.5, 0.5, 0) (one valley, 0.06 eV lower), at the zone-boundary point k = (0, 0.5, 0) (one valley, 0.15 eV lower) and at the zone-boundary point k = (0.5, 0, 0.5) (one valley, 0.28 eV lower). Here k is in the reciprocal axes of the conventional cell. Valleys with a barrier of under 15 meV between them count as one.", "The highest power factor is sought among the dopings of 10¹⁷ to 10²¹ per cm³ that give the coefficient the carriers' own sign, and leave the Fermi level within 0.5 eV of the gap. At 900 K it is still rising at one of those limits."]}, "run_times": {"this_property": ["r²SCAN+SOC single point with band energies, 7 runs (16 atoms, 48 k-points): from 9 s (bands at 8 k-points) to 88 s (bands at 70 k-points) on 16 vCPUs, summing to 4.4 min.", "Gaussian-process model of a hybrid's correction to the bands, 3 runs: 1 to 2 s each on 4 vCPUs (AMD EPYC), summing to 5 s.", "HSE06+SOC single point with band energies, 3 runs (16 atoms, 3×3×3 k-mesh, light settings): from 72 s (bands at 9 k-points) to 4.5 min (bands at 12 k-points) on 16 vCPUs, summing to 9.1 min.", "BoltzTraP2, band interpolation and Boltzmann transport (16 atoms, 30 bands, 187 irreducible k-points): 8 s on 4 vCPUs (AMD EPYC).", "BoltzTraP2, band interpolation and search for valleys (16 atoms, 30 bands, 187 irreducible k-points): 3 s on 4 vCPUs (AMD EPYC).", "Together these used 3.6 vCPU-hours."]}}